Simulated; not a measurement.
{"formula": "Ta2Pt3Zn", "space_group": "P4/mmm", "property": "orbital make-up of the electronic states", "method": {"name": "r²SCAN, with Löwdin's projections of the states", "program": "our DFT code", "known_error": "In our tests on 61 crystals, our DFT code and VASP agreed within 0.05 eV on a centre and 1 point on a share nine times in ten, but another choice of orbitals often changes a share by 10 to 60% of itself, and typically moves a centre by 0.1 eV, or by 0.3 for an early metal's d and 0.7 for a metal's p."}, "notes": ["Our DFT code projects the states on free atoms' orbitals, made orthogonal by Löwdin's method, and our own script averages over energy, so counts and shares are approximate.", "A shell's centre is the mean energy of the middle 80% of its filled states, over all its element's atoms, and its marks are the means around their 10% and 90% points. Its count includes its share of the bonds, so a formally empty shell has one too.", "In our tests against measurement (in arXiv:1505.05245 and arXiv:2007.11150), r²SCAN put the d states of Zn and Cd 1.6 to 3.2 eV too high.", "Energies are from the Fermi level, and states are counted down to −12 eV, or −17 for Ta 5d and Zn 3d. A shell may have gaps between its marks, so its centre is a mean and needn't be a level. Weight in a distant band can pull a mark far out, and the centre too.", "Densities of states are of both spins, and are converged to about 5%, except beside narrow peaks and in dips. Those at the Fermi level are averaged over about 0.1 eV, so beside a steep edge they take in its tail.", "The rest of the states lies in shells that aren't named, such as most elements' outer s, or in no orbital, as between the atoms. Most metals' empty p shells aren't projected on, so their neighbours' counts and shares take in part of that weight.", "These states are calculated without spin–orbit coupling, which would split Pt 5d and Ta 5d."], "values": {"filled_shells": {"Ta 5d": {"electrons_per_atom": 4.0, "centre_eV": -2.94, "lower_mark_eV": -6.2, "upper_mark_eV": -0.6}, "Pt 5d": {"electrons_per_atom": 9.0, "centre_eV": -4.3, "lower_mark_eV": -6.4, "upper_mark_eV": -2.2}, "Zn 3d": {"electrons_per_atom": 10.0, "centre_eV": -7.73, "lower_mark_eV": -8.2, "upper_mark_eV": -6.5}}, "states_at_the_fermi_level_per_eV_per_atom": 0.41, "mean_states_per_eV_per_atom_in_ranges_from_the_fermi_level": {"−1.5 to 0 eV": 0.54, "−0.3 to 0 eV": 0.39, "0 to 0.3 eV": 0.43, "0 to 1.5 eV": 0.6}, "shares_at_the_fermi_level_percent": {"Ta 5d": 56, "Pt 5d": 32, "the rest": 11}, "states_at_the_fermi_level_per_eV_per_atom_of_its_element": {"Ta 5d": 0.7, "Pt 5d": 0.27, "Zn 3d": 0.005}}, "structure": {"cell": {"a": 2.829, "c": 11.601}, "sites": [["Ta", "2g", 0, 0, 0.1755], ["Pt", "1c", 0.5, 0.5, 0], ["Pt", "2h", 0.5, 0.5, 0.3449], ["Zn", "1b", 0, 0, 0.5]], "relaxed_in": "r²SCAN", "starting_structure": "a guess, made by putting other elements into another crystal's structure, and relaxing or resizing it with learned potentials"}, "ground_state": {"method": "r²SCAN", "program": "our DFT code", "energy_above_hull_meV_per_atom": 1, "magnetic_order": "none"}, "notes_on_the_results": {"notes": ["Within 1.5 eV of the Fermi level the density of states, per eV and atom and averaged over about 0.1 eV, is highest (0.78) at −1.30 eV. Within 1.5 eV of the Fermi level it is lowest (0.38) at −0.05 eV."]}, "run_times": {"this_property": ["Our DFT code, r²SCAN single point with density of states (6 atoms, 507 k-points, 3,174-point k-mesh for the density of states): 36 s on 4 vCPUs (AMD EPYC)."]}}